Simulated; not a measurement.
{"formula": "La6Sn3O2", "space_group": "I4/mmm", "property": "electric field gradients and quadrupole couplings", "method": {"name": "r²SCAN", "program": "dft", "known_error": "In our tests on 74 crystals, 83 quadrupole couplings of various elements lay typically 10% from the measured ones, and within 25% four times in five, though small ones can be far off."}, "notes": ["The gradients are for atoms at rest. Vzz is the tensor's principal value of largest size. A coupling is the size of eQVzz/h, for the isotope's tabulated quadrupole moment Q (Stone, IAEA, INDC(NDS)-0833, 2021). A site's number counts its element's sites in the structure's order.", "Spin–orbit coupling is left out, which can move the gradients at and beside Sn. In our tests it moved some heavy elements' by next to nothing, and Bi's in Bi₂Se₃ by over half."], "caution": "Some of these results are doubtful; see the notes after them.", "values": {"sites": {"La1": {"Vzz_1e21_V_per_m2": -13.0, "asymmetry": 0.0, "Vzz_axis": "along c (towards a neighbouring O)", "isotope": "139La", "quadrupole_coupling_size_MHz": 64.9, "highest_NQR_line_MHz": 13.9}, "La2": {"Vzz_1e21_V_per_m2": 7.21, "asymmetry": 0.43, "Vzz_axis": "at right angles to c", "isotope": "139La", "quadrupole_coupling_size_MHz": 35.9, "highest_NQR_line_MHz": 7.55}, "Sn1": {"Vzz_1e21_V_per_m2": 0.53, "asymmetry": 0.0}, "Sn2": {"Vzz_1e21_V_per_m2": -4.08, "asymmetry": 0.0}, "O": {"Vzz_1e21_V_per_m2": -0.36, "asymmetry": 0.0, "isotope": "17O", "quadrupole_coupling_size_MHz": 0.226, "highest_NQR_line_MHz": 0.068}}}, "structure": {"cell": {"a": 4.927, "c": 26.526}, "sites": [["La", "4e", 0, 0, 0.3046], ["La", "8g", 0, 0.5, 0.0818], ["Sn", "2a", 0, 0, 0], ["Sn", "4e", 0, 0, 0.1764], ["O", "4e", 0, 0, 0.3963]], "relaxed_in": "r²SCAN", "starting_structure": "a calculated one from the Alexandria database"}, "ground_state": {"method": "r²SCAN", "program": "dft", "energy_above_hull_meV_per_atom": 28, "magnetic_order": "none"}, "notes_on_the_results": {"notes": ["At Sn1, Sn2 and O, a coarser mesh of k-points may change the gradient by up to a quarter, or by 0.04 × 10²¹ V/m² where it is small."]}, "run_times": {"this_property": ["r²SCAN single point with electric field gradients (11 atoms, 675 k-points): 9 s on 16 vCPUs (AMD EPYC).", "r²SCAN single point with electric field gradients (11 atoms, 288 k-points): 23 s on 4 vCPUs (AMD EPYC).", "Together these used 3.9 vCPU-minutes."]}}